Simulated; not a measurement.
{"formula": "SrAg0.75Cu0.25As", "space_group": "P6_3/mmc", "property": "random alloy", "of": {"alloy": "SrAg1-xCuxAs", "x": 0.25}, "method": {"name": "r²SCAN on a special quasirandom cell of 96 atoms, at 0 K and without the entropy of mixing; the gap is HSE06's without spin–orbit coupling, self-consistent on one k-point, plus what a dense mesh adds in the end members, and with degenerate band edges averaged", "program": "The DFT code, and icet 4.0 for the arrangement", "known_error": "In our tests on 80 compounds of Cu or Ag, HSE06 missed the measured gap by 0.35 eV on average, and was usually too narrow; in 15 alloys, mostly of tetrahedral semiconductors, its bowing was 0.2 eV off on average."}, "notes": ["The distances are means over each shared site's 3 nearest atoms.", "The formation energy is relative to fcc Sr (ferromagnetic in r²SCAN, unlike the real metal; the moments lower that metal by about 8 meV per Sr atom), fcc Ag, fcc Cu and black As (not its usual form)."], "values": {"band_gap_eV": 0.52, "band_gap_with_spin_orbit_eV": null, "gap_type": "direct", "valence_top_at": "Γ", "conduction_bottom_at": "Γ", "gaps_to_the_conduction_edge_at_other_points_eV": {"M": 0.87}, "bowing_at_this_x_eV": -0.16, "end_members_gaps_in_this_structure_eV": {"SrAgAs": 0.36, "SrCuAs": 0.53}, "mixing_energy_meV_per_atom": 4.3, "interaction_parameter_eV_per_shared_site": 0.069, "formation_energy_eV_per_atom": -0.924, "density_g_per_cm3": 5.91, "volume_Å3_per_atom": 24.3, "volume_above_vegards_law_percent": 0.2, "mean_nearest_neighbour_distances_Å": {"Ag–As": 2.62, "Cu–As": 2.47}}, "structure": {"cell": {"a": 4.464, "c": 8.447}, "sites": [["Sr", "2a", 0, 0, 0], [{"Ag": 0.75, "Cu": 0.25}, "2c", "1/3", "2/3", 0.25], ["As", "2d", "1/3", "2/3", 0.75]], "relaxed_in": "r²SCAN", "starting_structure": "one between the relaxed SrAgAs and SrCuAs, both begun in the structure of SrAgAs, which is a measured one from the Crystallography Open Database"}, "ground_state": {"method": "r²SCAN", "program": "dft", "energy_above_hull_meV_per_atom": 4}, "notes_on_the_results": {"notes": ["The gap with spin–orbit coupling has no value, since an end member's gap in r²SCAN is too narrow for the coupling's change to be told. Taken as it stands, the coupling's change of −0.04 eV would give 0.48 eV.", "The bowing is of the gap at Γ, which is 0.36 eV in SrAgAs and 0.89 in SrCuAs.", "The structure is the supercell's average, in SrAgAs's symmetry, and the atoms lie up to 0.18 Å from its sites. A learned potential took the relaxation's first steps, and DFT finished it."]}, "run_times": {"this_property": ["r²SCAN single point, 5 runs (6 atoms): from 4 s (108 k-points, light settings) to 10 s (384 k-points) on 4 vCPUs (AMD EPYC), summing to 33 s.", "r²SCAN relaxation (6 atoms, 196 k-points, 5 steps): 7 s on 4 vCPUs (AMD EPYC).", "r²SCAN single point with band energies, 3 runs (6 atoms, 196 k-points): from 6 s (bands at 3 k-points) to 13 s (bands at 90 k-points) on 4 vCPUs (AMD EPYC), summing to 27 s.", "The learned potential PET-MAD, first guess at the structure, which DFT may not use (6 atoms): 9 s on 4 vCPUs (AMD EPYC).", "r²SCAN single point, 7 runs (6 atoms): from 3 s (108 k-points, light settings) to 6 s (600 k-points) on 4 vCPUs (AMD EPYC), summing to 31 s.", "r²SCAN relaxation (6 atoms, 196 k-points, 4 steps): 6 s on 4 vCPUs (AMD EPYC).", "r²SCAN relaxation (96 atoms, 2×2×2 k-mesh, 4 steps): 85 s on 16 vCPUs (AMD EPYC).", "r²SCAN single point with band energies, 4 runs (6 atoms): from 3 s (16 k-points, bands at 2 k-points) to 7 s (256 k-points, bands at 109 k-points) on 4 vCPUs (AMD EPYC), summing to 17 s.", "r²SCAN single point with band energies (96 atoms, 1 k-point, bands at 3 k-points): 39 s on 16 vCPUs (Intel Xeon).", "The learned potential PET-MAD, relaxations of the shaken end members, with the choice of their supercell (96 atoms): 44 s on 4 vCPUs (AMD EPYC).", "HSE06 single point with band energies, 4 runs (6 atoms, bands at 2 k-points): from 18 s (16 k-points) to 43 s (144 k-points) on 16 vCPUs, summing to 1.9 min.", "icet and the learned potential PET-MAD, search for a special quasirandom structure, and its relaxation to start DFT from (96 atoms): 28 s on 4 vCPUs (AMD EPYC).", "r²SCAN+SOC single point with band energies, 2 runs (6 atoms, 16 k-points, bands at 2 k-points): 5 to 6 s each on 4 vCPUs (AMD EPYC).", "HSE06 single point with unfolded bands (96 atoms, 1 k-point, bands at 2 k-points): 15 min on 32 vCPUs (AMD EPYC).", "Together these used 9.5 vCPU-hours.", "Its runs, timed or not, include those on its pure end members."]}}